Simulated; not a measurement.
{"formula": "SrCaTi2O6", "space_group": "Pmc2_1", "property": "surface energy and band edges", "of": {"face": "(0 1 0)", "termination": "2 O, with O at 0.96 Å beneath it as cut"}, "method": {"name": "r²SCAN on a slab, with HSE06 for the band edges that are marked so", "program": "dft", "known_error": "In our tests on ten faces, ionisation energies were on average 0.4 eV off in HSE06 and 0.8 in r²SCAN, and up to 1.1 and 1.7 too low (MgO), and seven faces' affinities 0.3 and 0.4 eV off on average, and up to 0.9 and 1.2; the surface energy is untested."}, "notes": ["The cut breaks 14.1 Sr–O (2.50 to 3.11 Å), 9.4 Ca–O (2.57 Å) and 9.4 Ti–O (2.05 Å) bonds per nm², besides 4.7 Ca–O (3.09 Å) contacts, for the two new faces together.", "The slab is bare and stoichiometric. A learned potential (PET-OMat) chose its cut and starting positions, from which r²SCAN relaxed it, with its middle held. A reconstruction may have been missed.", "The remaining notes are on the crystal's structure and ground state.", "The gap in r²SCAN is typically 20 to 30% too narrow, by our tests."], "caution": "Some of these results are doubtful; see the notes after them.", "structure": {"cell": {"a": 7.712, "b": 5.474, "c": 5.499}, "sites": [["Sr", "2a", 0, 0.2512, 0], ["Ca", "2b", 0.5, 0.2449, 0.0496], ["Ti", "4c", 0.255, 0.2541, 0.5239], ["O", "2a", 0, 0.2049, 0.5101], ["O", "2b", 0.5, 0.3168, 0.4894], ["O", "4c", 0.2286, 0.4738, 0.2286], ["O", "4c", 0.287, 0.0289, 0.783]], "relaxed_in": "r²SCAN", "starting_structure": "a calculated one from the Alexandria database", "slab": {"atoms": 60, "thickness_A": 16.4, "surface_cell": {"a": 5.5, "b": 7.71, "gamma": 90.0}}}, "values": {"surface_energy_J_per_m2": 1.12, "ionisation_energy_eV": 6.33, "electron_affinity_eV": 3.58, "ionisation_energy_hse06_eV": 7.05, "electron_affinity_hse06_eV": 3.18, "gap_at_face_eV": 2.76, "tensile_surface_stress_averaged_over_directions_N_per_m": 1.0, "outer_atoms_move_out_from_slab_middle_A": {"O": -0.26}}, "ground_state": {"method": "r²SCAN", "program": "dft", "energy_above_hull_meV_per_atom": 13, "magnetic_order": "none"}, "notes_on_the_results": {"notes": ["The surface stress isn't converged with thickness: a thinner slab gives 0.6 N/m."]}, "run_times": {"this_property": ["The learned potential PET-OMat, first guess at the structure, which DFT may not use (20 atoms): 11 s on 4 vCPUs (Intel Xeon).", "The learned potential PET-OMat, screening and relaxations of candidate slabs, 4 runs (at most 128 atoms): from 80 s (1 face) to 10 min (12 faces) on 16 vCPUs (AMD EPYC), summing to 16 min.", "r²SCAN relaxation in a fixed cell, 10 runs (cell with vacuum): from 24 s (40 atoms, 9 k-points, 6 steps) to 2.7 min (120 atoms, 6 k-points, 9 steps) on 16 vCPUs (Intel Xeon), summing to 11 min.", "r²SCAN single point, 8 runs: from 21 s (20 atoms, 60 k-points) to 63 s (40 atoms, 9 k-points, cell with vacuum) on 4 vCPUs (Intel Xeon), summing to 5.8 min.", "r²SCAN single point, 16 runs: from 21 s (80 atoms, 3 k-points, cell with vacuum) to 3.0 min (60 atoms, 80 k-points, cell with vacuum) on 16 vCPUs (Intel Xeon), summing to 16 min.", "r²SCAN single point with band energies, 5 runs (cell with vacuum): from 57 s (60 atoms, 12 k-points, bands at 22 k-points) to 5.3 min (120 atoms, 8 k-points, bands at 18 k-points) on 16 vCPUs (Intel Xeon), summing to 14 min.", "r²SCAN single point with band energies, 2 runs (20 atoms, bands at 1 k-point): 17 s (32 k-points) and 23 s (54 k-points) on 4 vCPUs (Intel Xeon).", "HSE06 single point with band energies (20 atoms, 54 k-points, bands at 1 k-point): 40 s on 16 vCPUs (Intel Xeon).", "HSE06 single point, 5 runs (cell with vacuum): from 46 s (40 atoms, 6 k-points) to 3.3 min (80 atoms, 3 k-points) on 16 vCPUs (Intel Xeon), summing to 9.6 min.", "Together these used 18 vCPU-hours.", "These runs were for 6 cuts of its faces together."]}}